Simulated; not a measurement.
{"formula": "ZnTeI", "space_group": "C2/m", "property": "relaxed structure and formation energy", "method": {"name": "r²SCAN+rVV10", "program": "our DFT code", "known_error": "On layered crystals in our tests, it missed measured formation enthalpies by 0.08 eV per atom and volumes by 1.9% on average. Its competing phases and elements may have used any of our builds. Put on one zero, their energies agreed within 0.13 meV per atom in nine of ten, but about one magnetic run in fifty ended in another state."}, "notes": ["A learned potential took the relaxation's first steps, and DFT finished it. No distortion of lower symmetry was looked for, except any that an order of spins or orbitals brings, so the crystal may be unstable against one.", "The values with spin–orbit coupling rest on a further run, with no atom moved. All the others leave it out. In our tests on six compounds, our DFT code and VASP differed by 0.01 eV per atom on average in the coupling's effect on the formation energy.", "The hull is built from a list of measured and predicted phases of these elements, in the same method. Most of those were relaxed by a learned potential and then loosely by DFT, which in a few left the potential's cell as it was.", "The formation energy is relative to hcp Zn, trigonal Te and solid I₂.", "Our list of phases has no other structure of this formula, so none was compared.", "The gap in r²SCAN+rVV10 is typically 20 to 30% too narrow, by our tests."], "values": {"formation_energy_eV_per_atom": -0.487, "energy_above_hull_meV_per_atom": 28, "cohesive_energy_eV_per_atom": 2.37, "band_gap_eV": 1.39, "gap_is_direct": false, "least_direct_gap_eV": 1.5, "density_g_per_cm3": 5.34, "volume_Å3_per_atom": 33.13, "magnetic_order": "none", "formation_energy_with_spin_orbit_eV_per_atom": -0.475, "band_gap_with_spin_orbit_eV": 1.34, "least_direct_gap_with_spin_orbit_eV": 1.44, "dimensions_of_bonding": 2, "is_polar": false, "nearest_neighbours_Å": {"Zn–Te": 2.64, "Zn–I": 2.65}, "neighbours": {"Zn": "2 Te at 2.64 Å and 2 I at 2.65 and 2.66 Å [ZnTe₂I₂ tetrahedron, angles 97 to 115°]", "Te": "2 Zn at 2.64 Å and 1 Te at 2.79 Å", "I": "2 Zn at 2.65 and 2.66 Å (83° apart)"}, "shortest_distances_of_other_pairs_Å": {"Zn–Zn": 3.53}, "lowest_mixture_of_other_formulas": [{"formula": "ZnI2", "space_group": "I4_1/acd", "share_of_atoms": 0.5, "formation_energy_eV_per_atom": -0.673, "structure_is_from": "the Materials Project"}, {"formula": "ZnTe", "space_group": "F-43m", "share_of_atoms": 0.333, "formation_energy_eV_per_atom": -0.534, "structure_is_from": "the Materials Project"}, {"formula": "Te", "share_of_atoms": 0.167}], "energy_above_that_mixture_meV_per_atom": 28}, "structure": {"cell": {"a": 12.722, "b": 4.239, "c": 7.41, "beta": 95.77}, "sites": [["Zn", "4i", 0.0553, 0, 0.2907], ["Te", "4i", 0.401, 0, 0.9004], ["I", "4i", 0.1444, 0, 0.6299]], "relaxed_in": "r²SCAN+rVV10", "before_relaxation": {"source": "a calculated one from the Alexandria database", "space_group": "C2/m", "cell": {"a": 13.579, "b": 4.325, "c": 7.611, "beta": 98.42}, "sites": [["Zn", "4i", 0.0467, 0, 0.2957], ["Te", "4i", 0.409, 0, 0.8862], ["I", "4i", 0.1415, 0, 0.6317]]}}, "notes_on_the_results": {"notes": ["Through its 2 Te and 2 I, Zn shares an edge with 1 Zn, and corners with 2 Zn (Zn–Te–Zn 107°).", "The strongest bonds, judged by their lengths, form layers, and the shortest contact between those is Te–I at 3.65 Å.", "No moments survive from a start with parallel spins.", "The band gap is indirect, from the zone-boundary point k = (1, 0, −0.5) to a point near k = (0.51, 0.01, 0.16). The least direct gap lies at the zone-boundary point k = (1, 0, −0.5). Here k is in the reciprocal axes of the conventional cell."]}, "run_times": {"relaxation_and_ground_state": ["The learned potential PET-MAD, first guess at the structure, which DFT may not use (6 atoms): 14 s on 4 vCPUs (AMD EPYC).", "Our DFT code, r²SCAN+rVV10 single point, 2 runs (6 atoms): 12 s (36 k-points) and 13 s (48 k-points, spin-polarised) on 4 vCPUs (Intel Xeon).", "Our DFT code, r²SCAN+rVV10 relaxation (6 atoms, 48 k-points, 9 steps): 24 s on 4 vCPUs (Intel Xeon).", "Our DFT code, r²SCAN+rVV10 relaxation (6 atoms, 200 k-points, 6 steps): 25 s on 16 vCPUs (Intel Xeon).", "Our DFT code, r²SCAN+rVV10 single point with band energies, 5 runs (6 atoms, 48 k-points): from 11 s (bands at 15 k-points) to 25 s (bands at 107 k-points) on 4 vCPUs (Intel Xeon), summing to 82 s.", "Our DFT code, r²SCAN+rVV10+SOC single point with band energies (6 atoms, 36 k-points, bands at 11 k-points): 10 s on 16 vCPUs (Intel Xeon).", "Together these used 19 vCPU-minutes."]}}